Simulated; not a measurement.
{"formula": "Mg5Ga6", "space_group": "Cmmm", "property": "plasma frequency and Fermi velocity", "method": {"name": "r²SCAN", "program": "The DFT code and BoltzTraP2 26.3.1", "known_error": "In our tests on 28 metals, its plasma frequencies missed the measured ones by 13% in the median and were mostly too high, most of all in the magnets Fe and FeSn, at 1.7 and 2.6 times the measured."}, "notes": ["BoltzTraP2 interpolated the bands from 1170 irreducible k-points. The sums over the Fermi surface are at 300 K, without spin–orbit coupling. The plasma frequency is Drude's, unscreened. All electrons are taken to have one mean free path λ, which isn't calculated. Correlations that make electrons heavier are left out."], "caution": "The crystal's structure or ground state is in some doubt; see the notes after the results.", "structure": {"cell": {"a": 4.116, "b": 26.848, "c": 3.917}, "sites": [["Mg", "2a", 0, 0, 0], ["Mg", "4i", 0, 0.3782, 0], ["Mg", "4j", 0, 0.1979, 0.5], ["Ga", "4i", 0, 0.2772, 0], ["Ga", "4j", 0, 0.0956, 0.5], ["Ga", "4j", 0, 0.4553, 0.5]], "relaxed_in": "r²SCAN", "starting_structure": "a calculated one from the Alexandria database"}, "values": {"plasma_frequency_eV": 6.03, "rms_fermi_velocity_1e5_m_per_s": 10.6, "resistivity_times_mean_free_path_1e-16_ohm_m2": 15.1, "lowest_plasma_frequency_eV": 3.16, "highest_plasma_frequency_eV": 8.05, "resistivity_times_mean_free_path_along_best_axis_1e-16_ohm_m2": 9.24, "resistivity_times_mean_free_path_along_worst_axis_1e-16_ohm_m2": 44.9}, "ground_state": {"method": "r²SCAN", "program": "dft", "energy_above_hull_meV_per_atom": 31, "magnetic_order": "none"}, "notes_on_the_results": {"notes": ["The plasma frequency is 8.05 eV along c, 5.85 along a and 3.16 along b, with a root mean square of 6.03. On their own k-mesh, these sums have 0.24 states per eV and atom at the Fermi level.", "The resistivity times λ is 9.24 × 10⁻¹⁶ Ω m² along c, 14.6 along a and 44.9 along b, with a harmonic mean of 15.1.", "The remaining notes are on the crystal's structure and ground state.", "The crystal's relaxation moved far from the starting structure.", "Learned potentials relaxed some other structures of this formula and put them higher, and DFT didn't calculate them, so one may still be lower."]}, "run_times": {"this_property": ["r²SCAN single point with band energies, 7 runs (11 atoms, 196 k-points): from 8 s (bands at 80 k-points) to 34 s (bands at 1,170 k-points) on 16 vCPUs (AMD EPYC), summing to 2.0 min.", "BoltzTraP2, band interpolation and Boltzmann transport, 4 runs (11 atoms, 9 bands): from 11 s (80 irreducible k-points) to 20 s (1,170 irreducible k-points) on 4 vCPUs (Intel Xeon), summing to 64 s.", "Together these used 36 vCPU-minutes."]}}